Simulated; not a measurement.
{"formula": "La4AuGaO", "space_group": "Cmcm", "property": "orbital make-up of the electronic states", "method": {"name": "r²SCAN, with Löwdin's projections of the states", "program": "our DFT code", "known_error": "In our tests on 61 crystals, our DFT code and VASP agreed within 0.05 eV on a centre and 1 point on a share nine times in ten, but another choice of orbitals often changes a share by 10 to 60% of itself, and typically moves a centre by 0.1 eV, or by 0.3 for an early metal's d and 0.7 for a metal's p."}, "notes": ["Our DFT code projects the states on free atoms' orbitals, made orthogonal by Löwdin's method, and our own script averages over energy, so counts and shares are approximate.", "A shell's centre is the mean energy of the middle 80% of its filled states, over all its element's atoms, and its marks are the means around their 10% and 90% points. Its count includes its share of the bonds, so a formally empty shell has one too.", "What a shell has below the lowest energy that is counted, as in the 2s bands of N, O and F, is left out, so its count can be short.", "Energies are from the Fermi level, and states are counted down to −12 eV, or −17 for Ga 4s. A shell may have gaps between its marks, so its centre is a mean and needn't be a level. Weight in a distant band can pull a mark far out, and the centre too.", "Densities of states are of both spins, and are converged to about 5%, except beside narrow peaks and in dips. Those at the Fermi level are averaged over about 0.1 eV, so beside a steep edge they take in its tail.", "The rest of the states lies in shells that aren't named, such as most elements' outer s, or in no orbital, as between the atoms. Most metals' empty p shells aren't projected on, so their neighbours' counts and shares take in part of that weight.", "The d shell of La is wide enough to take in part of the neighbours' states, so its weight in the filled states and at the Fermi level can be too high.", "The f shell of La is empty in the free atom, so its count is mixed in from other states, and its weight in the filled states and at the Fermi level depends much on the projection.", "These states are calculated without spin–orbit coupling, which would split Au 5d."], "values": {"filled_shells": {"La 5d": {"electrons_per_atom": 2.0, "centre_eV": -1.89, "lower_mark_eV": -5.5, "upper_mark_eV": -0.3}, "La 4f": {"electrons_per_atom": 0.2, "centre_eV": -2.2, "lower_mark_eV": -5.3, "upper_mark_eV": -0.2}, "Au 5d": {"electrons_per_atom": 9.5, "centre_eV": -4.83, "lower_mark_eV": -5.1, "upper_mark_eV": -4.5}, "Ga 4s": {"electrons_per_atom": 1.2, "centre_eV": -5.76, "lower_mark_eV": -6.3, "upper_mark_eV": -4.8}, "Ga 4p": {"electrons_per_atom": 2.3, "centre_eV": -1.15, "lower_mark_eV": -1.9, "upper_mark_eV": -0.3}, "O 2p": {"electrons_per_atom": 4.7, "centre_eV": -5.2, "lower_mark_eV": -5.9, "upper_mark_eV": -4.3}}, "states_at_the_fermi_level_per_eV_per_atom": 0.26, "mean_states_per_eV_per_atom_in_ranges_from_the_fermi_level": {"−1.5 to 0 eV": 0.74, "−0.3 to 0 eV": 0.69, "0 to 0.3 eV": 0.35, "0 to 1.5 eV": 1.3}, "shares_at_the_fermi_level_percent": {"La 5d": 57, "Ga 4p": 22, "La 4f": 10, "Au 5d": 1, "Ga 4s": 1, "O 2p": 1, "the rest": 8}, "states_at_the_fermi_level_per_eV_per_atom_of_its_element": {"La 5d": 0.26, "La 4f": 0.045, "Au 5d": 0.026, "Ga 4s": 0.024, "Ga 4p": 0.41, "O 2p": 0.01}}, "structure": {"cell": {"a": 7.077, "b": 15.329, "c": 7.072}, "sites": [["La", "4c", 0, 0.065, 0.25], ["La", "4c", 0, 0.4322, 0.25], ["La", "8d", 0.25, 0.25, 0], ["Au", "4c", 0, 0.8798, 0.25], ["Ga", "4c", 0, 0.6266, 0.25], ["O", "4c", 0, 0.2536, 0.25]], "relaxed_in": "r²SCAN", "starting_structure": "a calculated one from the Alexandria database"}, "ground_state": {"method": "r²SCAN", "program": "our DFT code", "energy_above_hull_meV_per_atom": 49, "magnetic_order": "none"}, "notes_on_the_results": {"notes": ["Within 1.5 eV of the Fermi level the density of states, per eV and atom and averaged over about 0.1 eV, is highest (4.25) at the upper end of that range. Within 1.5 eV of the Fermi level it is lowest (0.22) at +0.05 eV."]}, "run_times": {"this_property": ["Our DFT code, r²SCAN single point with density of states (14 atoms, 180 k-points, 10×10×10 k-mesh for the density of states): 57 s on 16 vCPUs (AMD EPYC)."]}}